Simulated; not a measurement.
{"material": "amorphous Si₅₃Mg₂₃Y₁₉B₅ oxide", "family": "silicate glasses and oxynitrides", "design": {"base": "Si", "second": "Mg", "second_percent": 23, "third": "Y", "third_percent": 19, "fourth": "B", "fourth_percent": 5, "nitrogen": 0}, "nominal_atomic_percent": {"B": 1.89, "Mg": 8.68, "O": 62.26, "Si": 20.0, "Y": 7.17}, "method": "One cell of this glass, which learned potentials quenched from the melt and DFT then relaxed. One cell's values scatter about the glass's. Springs kept the hot anions from pairing. So fast a quench leaves more disorder than a real glass has, and the composition may really crystallise or unmix. VASP then calculated the cells in r²SCAN+rVV10 at one k-point, without spin. A cell counts as relaxed if no force is over 0.15 eV/Å. A learned potential proposes how the ions follow a strain or a field, and directions in which it slides are pinned. That can leave one cell's modulus a fifth too high. The moduli are Voigt's averages, an upper bound. Neighbours are counted within 1.32 times the cation's usual distance to its three nearest anions, and their means are over the cations. The mean bond length averages each kind of bond's median. The formation energy is from the elements' crystals and molecules, whose runs had their own cutoff and k-meshes, with no correction. The electrons' responses are plain r²SCAN's. The spectrum is of independent electrons on a finer mesh, with the empty bands raised by HSE06's shift. Tauc's line is fitted where α is 30,000 to 200,000 per cm, and no gap is given where it ends well below the cells' lowest transitions. The index is at 633 nm, from ε∞ in a finite field, with that spectrum's dispersion.", "check_against_measurements": {"summary": "Against measurements on dense films and bulk glasses of oxides and oxynitrides, this method's mean error, and its root-mean-square error in a change, were: density 1% low and 5% (45 cases); Young's modulus 18% low and 21% (29 cases); index 1% high and 3% (34 cases); dielectric constant κ 3% low and 37% (76 cases); Tauc gap 13% low and 23% (31 cases, and 1 with no value). Over amorphous materials of all sorts, they were 1% high and 2% for 50 bond lengths, and 1% high and 13% for 53 coordination numbers. No formation energy or thermal conductivity was compared.", "properties": {"density": {"bar": "met", "least_change_taken_as_resolved": "12%"}, "Young's modulus": {"bar": "missed, with an error in a change of 21% (23% among films), against a bar of 11% and 64% for predicting no change", "least_change_taken_as_resolved": "26%"}, "refractive index": {"bar": "missed, with an error in a change of 4.1% among films, against a bar of 3.5% and 19% for predicting no change", "least_change_taken_as_resolved": "7%"}, "dielectric constant κ": {"bar": "missed, with an error in a change of 37% (45% among films), against a bar of 15% and 90% for predicting no change", "least_change_taken_as_resolved": "57%"}, "Tauc gap": {"bar": "missed, with an error in a change of 23%, against a bar of 9% and 39% for predicting no change", "least_change_taken_as_resolved": "26%"}, "mean bond length": {"bar": "missed, with an error in a change of 2.7% among films, against a bar of 2% and 22% for predicting no change", "least_change_taken_as_resolved": "4%"}, "mean coordination number": {"bar": "missed, with an error in a change of 13% (15% among films), against a bar of 10% and 69% for predicting no change", "least_change_taken_as_resolved": "17%"}}}, "atoms_in_the_cell": {"B": 2, "Mg": 9, "O": 61, "Si": 20, "Y": 6}, "density_g_per_cm3": 3.104, "youngs_modulus_gpa": 74.187, "mean_coordination": 4.432, "mean_bond_length_angstrom": 1.869, "formation_energy_ev_per_atom": -3.092, "static_dielectric_constant": 7.508, "refractive_index": 1.636, "tauc_gap_ev": 6.403, "bulk_modulus_gpa": 51.92, "shear_modulus_gpa": 29.396, "electronic_dielectric_constant": 2.635, "hse06_gap_between_levels_at_gamma_ev": 5.61, "failures": [], "structure_from_the_learned_potential": {"cubic_cell_side_angstrom": 10.861, "positions_angstrom": {"B": [[9.54, 9.079, 5.742], [8.008, 1.827, 5.129]], "Mg": [[0.442, 10.449, 6.392], [6.115, 2.066, 9.845], [6.213, 1.116, 3.444], [5.476, 2.997, 6.414], [6.534, 4.257, 2.068], [0.717, 2.795, 1.865], [7.146, 6.756, 1.291], [1.133, 1.429, 9.181], [2.126, 3.819, 6.999]], "O": [[5.539, 5.289, 0.695], [7.253, 5.81, 8.666], [4.592, 5.315, 9.126], [8.475, 0.239, 1.291], [4.889, 7.014, 4.842], [9.714, 6.831, 1.806], [3.68, 6.828, 2.546], [6.375, 6.046, 3.005], [2.179, 3.054, 3.603], [2.882, 0.398, 9.547], [5.436, 5.184, 6.746], [0.22, 4.647, 1.118], [1.299, 7.02, 1.074], [8.566, 8.148, 5.446], [3.783, 0.595, 7.066], [9.882, 9.258, 7.06], [3.625, 3.134, 5.806], [10.676, 9.206, 1.682], [3.73, 7.177, 10.806], [2.346, 3.15, 8.798], [6.676, 2.225, 5.148], [4.006, 1.235, 3.01], [0.8, 5.753, 9.588], [6.928, 2.363, 2.051], [5.439, 8.252, 1.525], [3.017, 9.326, 1.425], [8.105, 2.356, 10.623], [0.618, 7.393, 3.677], [0.407, 1.32, 7.245], [1.492, 7.976, 8.483], [8.949, 2.297, 6.049], [9.734, 2.286, 1.974], [3.502, 7.034, 7.038], [4.372, 4.601, 3.695], [7.674, 9.393, 9.011], [6.073, 3.303, 8.296], [6.146, 7.72, 6.902], [8.344, 0.983, 4.136], [2.783, 4.797, 0.121], [10.441, 6.498, 7.268], [7.874, 1.089, 8.528], [9.75, 2.918, 8.519], [10.242, 9.847, 4.833], [2.214, 5.163, 5.268], [5.572, 0.31, 8.878], [7.675, 8.659, 0.93], [5.656, 10.771, 0.711], [6.878, 10.401, 6.623], [0.254, 3.817, 6.417], [4.476, 9.884, 4.999], [4.37, 2.59, 10.655], [2.239, 0.604, 4.978], [10.193, 0.716, 9.894], [6.587, 10.026, 3.063], [1.819, 2.305, 0.292], [3.931, 9.163, 8.427], [1.316, 0.95, 2.587], [8.239, 4.905, 1.373], [2.246, 9.433, 6.486], [9.895, 7.73, 9.499], [10.009, 4.775, 3.518]], "Si": [[4.021, 10.78, 8.529], [2.911, 3.145, 10.298], [3.111, 4.04, 4.568], [3.319, 10.546, 5.792], [5.997, 4.915, 8.335], [4.991, 6.735, 6.441], [7.029, 10.602, 8.175], [10.249, 2.587, 6.961], [0.199, 6.989, 8.67], [9.058, 1.759, 9.402], [8.309, 1.862, 1.358], [1.226, 5.638, 0.268], [2.788, 8.343, 7.638], [6.439, 9.589, 1.503], [2.508, 1.408, 3.577], [3.839, 7.986, 1.387], [0.209, 7.708, 2.177], [9.663, 5.206, 2.025], [4.848, 6.163, 3.452], [4.31, 5.691, 10.657]], "Y": [[0.124, 5.826, 5.13], [3.539, 0.47, 0.911], [8.289, 7.603, 7.761], [9.319, 9.515, 10.682], [6.483, 9.027, 5.032], [10.036, 0.109, 2.979]]}}, "structure_relaxed_by_dft": {"cubic_cell_side_angstrom": 10.734, "positions_angstrom": {"B": [[9.352, 8.928, 5.64], [8.038, 1.987, 5.128]], "Mg": [[0.313, 10.383, 6.283], [6.003, 2.055, 9.824], [5.997, 1.161, 3.399], [5.309, 2.268, 6.432], [6.412, 4.201, 2.206], [0.728, 2.766, 1.841], [7.34, 6.596, 1.382], [1.115, 1.496, 9.069], [2.299, 3.855, 6.883]], "O": [[5.579, 5.27, 0.768], [7.216, 5.515, 8.326], [4.621, 5.246, 9.059], [8.311, 0.215, 1.229], [4.64, 6.926, 4.779], [9.559, 6.68, 1.808], [3.568, 6.644, 2.444], [6.369, 6.104, 3.066], [2.159, 3.047, 3.487], [2.864, 0.446, 9.404], [5.143, 5.071, 6.628], [0.242, 4.573, 1.049], [1.257, 6.966, 0.94], [8.366, 8.001, 5.347], [3.872, 0.605, 6.933], [9.636, 9.192, 6.961], [3.648, 2.938, 5.618], [10.462, 9.07, 1.582], [3.928, 7.237, 10.706], [2.446, 3.148, 8.654], [6.644, 2.131, 5.042], [3.964, 1.216, 3.026], [0.828, 5.633, 9.376], [6.819, 2.321, 2.038], [5.221, 8.403, 2.056], [2.812, 9.211, 1.387], [7.944, 2.288, 10.427], [0.695, 7.304, 3.555], [0.343, 1.361, 7.14], [1.379, 8.007, 8.543], [8.751, 2.66, 6.136], [9.633, 2.261, 1.828], [3.28, 6.949, 7.022], [4.466, 4.481, 3.527], [7.509, 9.209, 8.855], [5.864, 3.098, 8.139], [5.941, 7.593, 6.819], [8.707, 1.238, 4.25], [2.815, 4.819, 0.115], [10.358, 6.499, 7.108], [7.941, 1.005, 8.268], [9.743, 2.967, 8.536], [10.12, 9.605, 4.711], [2.391, 5.107, 5.158], [5.573, 0.342, 8.79], [7.424, 8.509, 0.922], [5.52, 10.673, 0.783], [6.659, 10.278, 6.465], [0.403, 3.871, 6.396], [4.307, 9.747, 4.843], [4.343, 2.594, 10.654], [2.114, 0.624, 4.953], [10.1, 0.678, 9.796], [6.747, 10.083, 3.125], [1.787, 2.339, 0.239], [3.907, 9.064, 8.353], [1.334, 0.909, 2.501], [8.161, 4.707, 1.463], [2.149, 9.397, 6.508], [9.649, 7.506, 9.409], [10.071, 4.616, 3.492]], "Si": [[4.029, 10.674, 8.44], [2.933, 3.169, 10.178], [3.209, 3.939, 4.433], [3.217, 10.42, 5.716], [5.871, 4.715, 8.093], [4.756, 6.625, 6.377], [6.975, 10.456, 8.002], [10.162, 2.719, 6.929], [0.152, 6.905, 8.57], [8.989, 1.728, 9.259], [8.181, 1.847, 1.299], [1.236, 5.559, 0.191], [2.671, 8.293, 7.657], [6.355, 9.552, 1.617], [2.455, 1.401, 3.556], [3.768, 7.958, 1.464], [0.197, 7.607, 2.082], [9.615, 5.031, 2.026], [4.793, 6.116, 3.378], [4.384, 5.701, 10.572]], "Y": [[0.275, 5.773, 5.054], [3.381, 0.472, 0.919], [8.1, 7.404, 7.608], [9.118, 9.38, 10.497], [6.288, 8.811, 4.876], [9.903, 0.086, 2.917]]}}, "run_times": ["melt and quench on the learned potential PET-MAD-S 1.6 (with VASP's single points, to correct its pressure), 6 runs (98 to 103 atoms): 5,877 to 7,697 s each on 4 vCPUs (AMD EPYC).", "r²SCAN+rVV10 relaxation in VASP, 6 runs (98 to 103 atoms): 305 to 717 s each on 16 vCPUs (AMD EPYC, Intel Xeon).", "r²SCAN response to a field in VASP, 4 runs (98 to 103 atoms): 745 to 1,787 s each on 16 vCPUs (AMD EPYC, Intel Xeon).", "r²SCAN+rVV10 force constants in VASP, 4 runs (98 to 103 atoms): 488 to 739 s each on 16 vCPUs (AMD EPYC, Intel Xeon).", "r²SCAN+rVV10 elastic constants in VASP, 6 runs (98 to 103 atoms): 703 to 1,165 s each on 16 vCPUs (AMD EPYC, Intel Xeon).", "HSE06 levels in VASP, 4 runs (98 to 103 atoms): 232 to 306 s each on 16 vCPUs (AMD EPYC).", "r²SCAN optical spectrum in VASP, 4 runs (98 to 103 atoms): 472 to 926 s each on 16 vCPUs (AMD EPYC, Intel Xeon)."]}